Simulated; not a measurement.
{"formula": "ScCo6Al5", "space_group": "Cmmm", "property": "surface energy and work function", "of": {"face": "(0 2 1)", "terminations": ["Sc, with Co at 0.35 Å beneath it as cut", "Co, with Al at 0.36 Å, Co at 0.74 Å and Al at 1.06 Å beneath it as cut"]}, "method": {"name": "r²SCAN on a slab", "program": "dft", "known_error": "In our r²SCAN tests on four faces of Fe and Ni, work functions were 0.25 to 1.0 eV too low, and Fe's mean surface energy matched measurement; other magnets' are untested."}, "notes": ["The slab was started in the crystal's magnetic order, and no other was tried at the face.", "The surface stress is rough: in our test on one face of a metal, it went from 0.8 to 1.9 N/m with the mesh and the thickness.", "The moments are sizes, for each element's outermost atoms, however deep those lie. Each is within a sphere whose radius is about 0.4 of its atom's shortest bond, so a change in that bond at the face changes the value by that alone.", "The cut breaks 29.1 Co–Al (2.45 to 2.55 Å), 11.6 Co–Co (2.78 to 2.89 Å), 11.6 Sc–Co (2.53 to 2.56 Å), 8.7 Al–Al (2.87 Å) and 8.7 Sc–Al (2.87 to 2.94 Å) bonds per nm², for the two new faces together.", "The slab's two sides differ, so its energy and stress are their means, and any pair of numbers is in the order of the terminations.", "The slab is bare and stoichiometric. A learned potential (PET-OMat) chose its cut and starting positions, from which r²SCAN relaxed it, with its middle held. A reconstruction may have been missed, and no other thickness was tried.", "The remaining notes are on the crystal's structure and ground state.", "r²SCAN puts the magnetic metals Cr, Fe and Co too low in energy beside many of their compounds, so one that has been made can seem unstable, most of all where that element is among its competing phases.", "r²SCAN can give a metal moments that are too large, or that the real one lacks, and can choose the wrong order."], "caution": "The crystal's structure or ground state is in some doubt; see the notes after the results.", "values": {"mean_surface_energy_J_per_m2": 2.4, "work_function_eV": [3.23, 4.35], "mean_tensile_surface_stress_averaged_over_directions_N_per_m": 1.9, "outer_atoms_move_out_from_slab_middle_A": [{"Sc": 0.08}, {"Co": -0.18}], "moment_within_spheres_of_topmost_atoms_μB": [{"Co": 1.58}, {"Co": 1.82}], "their_moment_within_spheres_in_the_crystal_μB": [{"Co": 0.66}, {"Co": 0.66}]}, "structure": {"cell": {"a": 4.091, "b": 12.275, "c": 5.733}, "sites": [["Sc", "2a", 0, 0, 0], ["Co", "4l", 0, 0.5, 0.2609], ["Co", "8n", 0, 0.1702, 0.2572], ["Al", "2d", 0, 0, 0.5], ["Al", "4i", 0, 0.3314, 0], ["Al", "4j", 0, 0.3347, 0.5]], "relaxed_in": "r²SCAN", "starting_structure": "a calculated one from the Alexandria database", "slab": {"atoms": 72, "thickness_A": 12.6, "surface_cell": {"a": 8.18, "b": 8.68, "gamma": 104.7}}}, "ground_state": {"method": "r²SCAN", "program": "dft", "energy_above_hull_meV_per_atom": 21, "magnetic_order": "antiferromagnetic"}, "notes_on_the_results": {"notes": ["Another cut of this face gives 2.49 J/m².", "The remaining notes are on the crystal's structure and ground state.", "In its magnetic order, a distortion strains the crystal by up to 1.4%, which is averaged out in the structure that is given."]}, "run_times": {"this_property": ["The learned potential PET-OMat, first guess at the structure, which DFT may not use (24 atoms): 7 s on 4 vCPUs (Intel Xeon).", "The learned potential PET-OMat, screening and relaxations of candidate slabs, 4 runs: from 32 s (at most 96 atoms, 1 face) to 6.6 min (at most 96 atoms, 9 faces) on 16 vCPUs, summing to 9.1 min.", "r²SCAN relaxation in a fixed cell, 5 runs (spin-polarised, cell with vacuum): from 4.1 min (48 atoms, 36 k-points, 4 steps) to 17 min (72 atoms, 25 k-points, 8 steps) on 16 vCPUs, summing to 58 min.", "r²SCAN single point, 8 runs (spin-polarised): from 2.0 min (24 atoms, 704 k-points) to 8.0 min (72 atoms, 49 k-points, cell with vacuum) on 16 vCPUs, summing to 40 min.", "Together these used 29 vCPU-hours.", "These runs were for 5 cuts of its faces together."]}}